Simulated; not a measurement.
{"material": "amorphous SiO₂/largely crystalline HfO₂ with an oxide layer of 75% Sc and 25% Ga", "family": "dipole layers between amorphous silica and largely crystalline hafnia", "design": {"dopant": "Ga", "codopant": "Sc", "share": 75}, "added_cations_1e14_per_cm2": {"Ga": 1.81, "Sc": 5.44}, "method": "Learned potentials made this structure. NEP89 quenched the two films, and PET-MAD relaxed them, and then, with every mass set to 25 u, melted the middle of the stack at 5000 K, held it at 3200 K for 4.5 ps, cooled it to 1400 K in 9 ps and then to 100 K, and relaxed it. r²SCAN at 500 eV (PAW, Γ point, dipole correction) then relaxed it for up to 12 steps, towards 0.12 eV/Å. Atoms tagged 0 stayed where the potentials put them, and those tagged 2 moved as one body. The undoped stacks' and crystalline oxides' values were calculated beforehand in the DFT code, with the same PAW files. A threshold shift is the vacuum step of a blank, which is the same stack with a layer of HfO₂, less this stack's.", "check_against_measurements": "This method missed its check: for six elements, differences between mean shifts were 0.32 V off, where 0.25 was allowed and predicting no change gives 0.44. That supports a large change's direction, and not its size. The other quantities are unchecked. No measured shift was compared for Ga. Measured with Sc alone, in other stacks: −0.05 V for a whole film of its oxide, with fixed charge taken out (Adachi et al., ECS Transactions 11(4), 157, 2007).", "limits": "There is no silicon channel, gate metal or fixed charge, and the layer was put at the interface by hand. The potentials have no explicit long-range electrostatics. PET-MAD's energies favour large dipoles more than r²SCAN's do, so it probably exaggerates differences between layers. The slab's free faces can set its gap. The melt's height is fixed by an assumed volume for each oxide, which the added thickness mostly repeats.", "note": "This is one small glass. Its step scatters from glass to glass by 0.6 to 1.2 V, depending on the layer, so only the mean of many is a prediction. A state's shares are as the DFT code divides it among the atoms, and another division would give other shares.", "zero_of_the_shifts": "The blank only adds HfO₂ to HfO₂, which should shift nothing, yet its vacuum step lies 0.26 ± 0.05 V from that of the stack with no layer, for an unknown cause. So the zero of these shifts is unsure by about that much, and those from the blank were mostly more negative than the measured ones. This layer's mean shift is negative from the blank and positive from the stack with no layer, so the calculation doesn't show which way it moves a threshold.", "threshold_shift_of_all_cells_V": {"mean": -0.206, "standard_error": 0.065, "cells": 125, "mean_from_the_stack_with_no_layer": 0.062}, "r2SCAN": {"vacuum_step_hafnia_less_silica_eV": -1.965, "slab_gap_eV": 3.954, "highest_filled_state_shares": {"O": 0.95, "Si": 0.01, "Hf": 0.02, "Sc": 0.02, "Ga": 0.0}, "lowest_empty_state_shares": {"O": 0.39, "Si": 0.0, "Hf": 0.61, "Sc": 0.0, "Ga": 0.0}, "threshold_shift_V": 0.174, "largest_force_left_eV_per_angstrom": 0.061, "dopants": {"Ga": {"effective_coordination_number": 4.27, "oxygen_bond_angstrom": 1.878, "share_of_its_oxygens_on_Si": 0.56, "share_of_its_oxygens_on_Hf": 0.44}, "Sc": {"effective_coordination_number": 4.79, "oxygen_bond_angstrom": 2.057, "share_of_its_oxygens_on_Si": 0.48, "share_of_its_oxygens_on_Hf": 0.52}}, "Si_O_Si_bridges": 42, "oxygens_on_one_Si": 12, "O_O_bonds": 0}, "structure_from_the_learned_potentials": {"cell_angstrom": [10.5, 10.5, 29.0], "elements": "O O Si O Si O Si O O O O Si O Si O O Si O O O O O O Si O O O O Si O O O Si Si Si O O Si O O Si O Si O O Si Si O O Si O Si Si O Si Si O O O O O O O O O O O Si O O Si Si Hf O O Hf O Hf Hf O O O O O O Hf O Hf O O O O O Hf Hf O Hf Hf O O Hf Hf O O Hf Hf Hf O O Hf O Hf O O O O O O Hf Hf O O O Hf O Hf O O O O O O O O O O O O Hf O O O Hf Hf Sc O O O O Sc Sc Sc Ga O O O O O Sc O Sc O O Ga", "tags": "11100011000100101010111111001111011110100100110001010000101110011011010122222211221222221121222212211121121121211122221212121121112111112112112111111111111111111111", "positions_angstrom": [[7.032, 3.779, 10.789], [2.596, 5.651, 10.04], [10.43, 5.217, 12.165], [10.055, 2.446, 9.131], [4.059, 4.326, 6.181], [10.076, 6.903, 7.973], [2.199, 6.839, 11.024], [6.728, 10.184, 10.901], [9.13, 8.247, 6.094], [6.52, 6.773, 7.936], [8.006, 0.011, 6.026], [5.276, 9.513, 10.697], [5.602, 4.932, 6.115], [1.937, 6.441, 5.873], [1.29, 7.681, 9.945], [5.473, 0.71, 6.764], [4.656, 3.121, 14.263], [7.048, 4.171, 8.168], [6.778, 6.309, 12.747], [9.766, 10.467, 7.879], [9.078, 0.205, 10.297], [5.596, 8.002, 10.133], [4.517, 10.186, 9.45], [4.129, 1.249, 9.372], [4.757, 4.47, 9.85], [9.155, 6.183, 12.103], [3.003, 5.303, 5.335], [2.064, 6.485, 7.498], [8.179, 9.458, 10.832], [3.339, 3.437, 15.092], [2.093, 3.315, 9.46], [8.517, 7.529, 14.476], [3.913, 1.186, 6.608], [8.18, 7.183, 12.932], [6.128, 3.646, 9.471], [4.472, 9.934, 12.053], [1.097, 4.423, 16.073], [9.46, 9.825, 6.389], [5.083, 4.449, 13.363], [7.665, 1.368, 8.221], [1.809, 9.397, 6.131], [8.177, 8.134, 9.839], [6.841, 5.403, 7.113], [6.835, 9.361, 8.14], [8.244, 8.708, 12.296], [0.678, 2.962, 10.178], [6.793, 7.977, 8.995], [0.389, 10.054, 5.605], [3.007, 0.001, 5.898], [3.728, 0.874, 12.292], [3.948, 2.685, 5.889], [3.248, 4.46, 9.236], [1.074, 7.456, 8.334], [0.328, 6.162, 5.568], [9.141, 1.09, 8.895], [9.542, 6.713, 6.446], [1.24, 6.232, 12.251], [3.537, 4.511, 7.662], [5.423, 2.2, 9.139], [4.584, 1.886, 13.202], [0.05, 4.292, 10.871], [3.166, 1.264, 8.053], [1.465, 8.93, 7.694], [0.86, 1.804, 11.256], [3.47, 7.383, 11.803], [2.218, 7.992, 5.369], [2.326, 0.65, 13.026], [7.229, 2.032, 14.61], [8.254, 5.712, 6.333], [3.536, 1.581, 10.839], [6.946, 0.243, 7.27], [0.78, 0.943, 12.619], [9.872, 8.86, 23.227], [2.869, 2.362, 21.659], [8.118, 4.766, 23.654], [8.121, 0.952, 22.139], [9.867, 2.364, 21.656], [4.62, 0.952, 22.142], [3.444, 8.007, 15.912], [8.162, 1.133, 20.053], [2.869, 7.61, 21.642], [1.12, 10.004, 23.659], [10.22, 9.803, 15.673], [8.124, 10.008, 23.66], [9.871, 5.083, 21.84], [6.371, 8.861, 23.231], [6.369, 10.337, 21.85], [1.122, 6.198, 22.122], [2.292, 9.531, 15.885], [7.835, 3.443, 19.001], [4.617, 10.008, 23.665], [10.163, 9.17, 18.207], [9.876, 7.61, 21.64], [2.871, 3.616, 23.24], [6.37, 3.619, 23.235], [8.118, 2.322, 23.611], [3.068, 2.675, 19.529], [9.869, 3.617, 23.238], [9.872, 10.337, 21.844], [4.91, 8.806, 19.276], [4.373, 10.468, 18.226], [8.279, 5.062, 17.898], [4.622, 2.32, 23.616], [7.782, 9.19, 16.636], [6.341, 7.333, 19.46], [1.121, 0.951, 22.138], [9.826, 2.482, 19.482], [1.139, 6.791, 19.729], [1.12, 7.562, 23.598], [9.675, 7.737, 19.542], [1.121, 4.76, 23.656], [1.098, 5.643, 17.721], [1.0, 1.824, 16.256], [2.509, 9.573, 18.616], [6.37, 5.084, 21.834], [8.123, 7.568, 23.593], [6.366, 2.363, 21.655], [2.872, 5.081, 21.842], [3.076, 7.771, 19.469], [8.121, 6.201, 22.12], [6.343, 0.835, 18.112], [4.622, 4.765, 23.656], [8.184, 6.326, 20.016], [2.87, 8.859, 23.23], [1.165, 1.728, 19.942], [8.207, 10.384, 18.218], [1.116, 2.317, 23.612], [4.573, 6.44, 20.039], [9.744, 1.165, 18.009], [10.249, 4.299, 18.685], [6.372, 7.614, 21.641], [0.847, 6.977, 15.962], [3.234, 1.617, 17.736], [7.892, 8.826, 19.475], [2.382, 4.066, 18.226], [4.836, 3.585, 19.501], [4.624, 7.567, 23.593], [2.93, 6.921, 17.633], [6.307, 2.317, 19.565], [2.87, 10.335, 21.846], [9.65, 6.642, 17.824], [6.693, 6.306, 17.835], [4.621, 6.2, 22.121], [1.012, 10.488, 17.085], [9.529, 7.994, 16.158], [3.204, 6.462, 14.575], [10.444, 1.767, 13.746], [4.866, 9.412, 16.596], [7.676, 3.108, 13.469], [4.667, 6.629, 13.198], [6.36, 9.362, 15.271], [10.017, 3.166, 15.241], [6.779, 4.359, 12.482], [8.525, 1.772, 15.548], [10.426, 10.092, 12.632], [4.51, 1.077, 20.023], [0.031, 4.513, 13.606], [5.853, 2.616, 15.272], [9.268, 0.122, 14.164], [5.135, 8.024, 14.519], [1.407, 5.718, 14.568], [7.061, 0.432, 14.139], [8.736, 4.465, 16.152], [2.38, 2.985, 16.583]]}, "structure_after_r2SCAN": {"cell_angstrom": [10.5, 10.5, 29.0], "elements": "O O Si O Si O Si O O O O Si O Si O O Si O O O O O O Si O O O O Si O O O Si Si Si O O Si O O Si O Si O O Si Si O O Si O Si Si O Si Si O O O O O O O O O O O Si O O Si Si Hf O O Hf O Hf Hf O O O O O O Hf O Hf O O O O O Hf Hf O Hf Hf O O Hf Hf O O Hf Hf Hf O O Hf O Hf O O O O O O Hf Hf O O O Hf O Hf O O O O O O O O O O O O Hf O O O Hf Hf Sc O O O O Sc Sc Sc Ga O O O O O Sc O Sc O O Ga", "tags": "11100011000100101010111111001111011110100100110001010000101110011011010122222211221222221121222212211121121121211122221212121121112111112112112111111111111111111111", "positions_angstrom": [[7.078, 3.726, 10.76], [2.665, 5.687, 10.005], [10.525, 5.224, 12.186], [10.055, 2.446, 9.131], [4.059, 4.326, 6.181], [10.076, 6.903, 7.973], [2.261, 6.859, 10.994], [6.722, 10.174, 10.894], [9.13, 8.247, 6.094], [6.52, 6.773, 7.936], [8.006, 0.011, 6.026], [5.27, 9.498, 10.692], [5.602, 4.932, 6.115], [1.937, 6.441, 5.873], [1.294, 7.676, 9.948], [5.473, 0.71, 6.764], [4.785, 3.107, 14.208], [7.048, 4.171, 8.168], [6.897, 6.273, 12.717], [9.766, 10.467, 7.879], [9.075, 0.212, 10.295], [5.606, 7.99, 10.138], [4.514, 10.167, 9.441], [4.142, 1.234, 9.362], [4.779, 4.437, 9.857], [9.309, 6.262, 12.213], [3.003, 5.303, 5.335], [2.064, 6.485, 7.498], [8.178, 9.463, 10.814], [3.465, 3.486, 15.004], [2.092, 3.344, 9.466], [8.449, 7.687, 14.497], [3.913, 1.186, 6.608], [8.234, 7.222, 12.939], [6.147, 3.617, 9.459], [4.475, 9.925, 12.045], [1.274, 4.468, 16.046], [9.46, 9.825, 6.389], [5.199, 4.419, 13.292], [7.665, 1.368, 8.221], [1.809, 9.397, 6.131], [8.183, 8.135, 9.827], [6.841, 5.403, 7.113], [6.835, 9.361, 8.14], [8.268, 8.716, 12.271], [0.677, 2.976, 10.17], [6.793, 7.977, 8.995], [0.389, 10.054, 5.605], [3.007, 0.001, 5.898], [3.778, 0.88, 12.281], [3.948, 2.685, 5.889], [3.272, 4.457, 9.234], [1.074, 7.456, 8.334], [0.328, 6.162, 5.568], [9.141, 1.09, 8.895], [9.542, 6.713, 6.446], [1.366, 6.192, 12.237], [3.537, 4.511, 7.662], [5.435, 2.18, 9.11], [4.687, 1.852, 13.182], [0.048, 4.302, 10.885], [3.166, 1.264, 8.053], [1.465, 8.93, 7.694], [0.893, 1.81, 11.232], [3.527, 7.416, 11.77], [2.218, 7.992, 5.369], [2.378, 0.699, 13.024], [7.35, 2.014, 14.609], [8.254, 5.712, 6.333], [3.576, 1.59, 10.833], [6.946, 0.243, 7.27], [0.838, 0.958, 12.593], [10.136, 8.989, 23.146], [3.133, 2.492, 21.577], [8.382, 4.896, 23.573], [8.385, 1.081, 22.058], [10.131, 2.494, 21.574], [4.884, 1.081, 22.061], [3.695, 8.037, 15.815], [8.418, 1.242, 19.973], [3.133, 7.739, 21.561], [1.384, 10.133, 23.578], [10.521, 9.835, 15.616], [8.388, 10.138, 23.578], [10.135, 5.212, 21.758], [6.635, 8.99, 23.15], [6.633, 10.466, 21.768], [1.386, 6.327, 22.041], [2.615, 9.61, 15.86], [8.074, 3.545, 18.939], [4.881, 10.137, 23.583], [10.448, 9.269, 18.152], [10.14, 7.74, 21.558], [3.135, 3.745, 23.159], [6.634, 3.748, 23.154], [8.382, 2.452, 23.53], [3.318, 2.715, 19.432], [10.133, 3.746, 23.156], [10.136, 10.466, 21.762], [5.162, 8.917, 19.227], [4.656, 10.508, 18.091], [8.51, 5.17, 17.844], [4.886, 2.45, 23.534], [8.095, 9.291, 16.58], [6.604, 7.463, 19.38], [1.385, 1.08, 22.056], [10.069, 2.585, 19.411], [1.396, 6.875, 19.677], [1.384, 7.691, 23.516], [9.935, 7.84, 19.466], [1.385, 4.89, 23.574], [1.34, 5.718, 17.654], [1.204, 1.869, 16.168], [2.778, 9.648, 18.564], [6.634, 5.213, 21.753], [8.387, 7.697, 23.512], [6.63, 2.492, 21.574], [3.136, 5.21, 21.76], [3.331, 7.854, 19.391], [8.385, 6.33, 22.039], [6.592, 0.91, 18.025], [4.886, 4.894, 23.574], [8.436, 6.439, 19.941], [3.134, 8.988, 23.148], [1.412, 1.81, 19.884], [8.473, 10.5, 18.132], [1.38, 2.447, 23.531], [4.85, 6.549, 19.959], [10.015, 1.271, 17.945], [10.479, 4.402, 18.629], [6.636, 7.743, 21.56], [1.054, 7.014, 15.859], [3.429, 1.632, 17.64], [8.163, 8.94, 19.391], [2.604, 4.112, 18.155], [5.076, 3.646, 19.386], [4.888, 7.696, 23.512], [3.15, 6.985, 17.565], [6.552, 2.398, 19.478], [3.134, 10.464, 21.765], [9.904, 6.738, 17.758], [6.962, 6.465, 17.741], [4.885, 6.329, 22.039], [1.299, 10.558, 17.034], [9.775, 8.064, 16.103], [3.409, 6.436, 14.547], [10.515, 1.786, 13.725], [5.198, 9.296, 16.564], [7.788, 3.067, 13.444], [4.781, 6.612, 13.107], [6.685, 9.178, 15.169], [10.174, 3.178, 15.237], [6.891, 4.312, 12.452], [8.645, 1.803, 15.568], [10.492, 10.101, 12.625], [4.764, 1.148, 19.922], [0.166, 4.506, 13.613], [5.965, 2.612, 15.242], [9.404, 0.141, 14.197], [5.281, 8.048, 14.364], [1.615, 5.699, 14.503], [7.214, 0.404, 14.17], [8.932, 4.53, 16.116], [2.565, 3.035, 16.52]]}, "run_times": ["melt and quench of 2 cells with the learned potential PET-MAD, 64 runs (164 atoms): 4,152 to 5,146 s each on 4 vCPUs (AMD EPYC).", "r²SCAN relaxation, 127 runs (164 atoms): 97 to 1,127 s each on 16 vCPUs (AMD EPYC, Intel Xeon).", "HSE06 single point, 4 runs (164 atoms): 407 to 981 s each on 16 vCPUs (AMD EPYC, Intel Xeon)."]}